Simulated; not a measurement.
{"formula": "KCuPuBr5", "space_group": "C2/c", "property": "refractive index and optical absorption", "method": {"name": "r²SCAN+rVV10 by independent particles, moved to HSE06's gap, without excitons, local fields, phonons or spin–orbit coupling", "program": "dft", "known_error": "We have no test on magnets, and in our tests on 54 other crystals with direct gaps over 1.2 eV, it missed the refractive index measured below the gap by 3% on average."}, "notes": ["Spin–orbit coupling, which is left out, splits a partly filled f shell, and may change the gap and this spectrum markedly.", "The onsets share the error of HSE06's gap. We have no test on such magnets, and in our tests on four magnetic dioxides of actinides HSE06 missed the measured gap by 0.3 eV on average.", "The remaining notes are on the crystal's structure and ground state.", "r²SCAN binds monovalent Cu in halides too weakly against divalent Cu and the metal, by 0.3 to 0.5 eV for each Cu atom in our tests against measurement. So it makes the real CuCl, CuBr and CuI unstable, and halides with less Cu too stable.", "A partly filled 5f shell has several states in r²SCAN, and a calculation can end in one that is up to 0.1 eV per atom above the lowest, with another gap and another ranking of the magnetic orders.", "r²SCAN puts the filled 5f levels of plutonium too high and the empty ones too low, so the real gap may be much wider than r²SCAN's, as it was by 1.5 to 2 eV in our tests of three dioxides.", "With spin–orbit coupling a gap in r²SCAN+rVV10 is usually too narrow, so it needn't be nearer the real one than the gap without.", "r²SCAN+rVV10 can choose the wrong magnetic order, or give one to a crystal that really has none."], "caution": "Some of these results are doubtful; see the notes after them.", "values": {"refractive_index_at_long_wavelengths": 1.86, "electronic_permittivity": 3.46, "refractive_index_at_589_nm": 1.95, "refractive_index_at_589_nm_by_polarisation": {"at 16° from c": 1.89, "at 38° from a": 1.97, "along b": 1.98}, "birefringence_at_long_wavelengths": 0.056, "birefringence_at_589_nm": 0.089, "abbe_number": null, "onset_of_direct_absorption_at_1_per_μm_eV": 2.77, "onset_above_band_gap_eV": 0.07, "onset_of_direct_absorption_at_10_per_μm_eV": 2.85, "direct_absorption_at_589_nm_per_μm": 0, "efficiency_of_an_ideal_solar_cell_0.5_μm_thick_by_direct_absorption_percent": 7.3}, "structure": {"cell": {"a": 9.072, "b": 12.158, "c": 10.267, "beta": 112.16}, "sites": [["K", "4e", 0, 0.3714, 0.25], ["Cu", "4e", 0, 0.6883, 0.25], ["Pu", "4a", 0, 0, 0], ["Br", "4e", 0, 0.1051, 0.25], ["Br", "8f", 0.1326, 0.2056, 0.6267], ["Br", "8f", 0.1823, 0.4222, 0.9465]], "relaxed_in": "r²SCAN+rVV10", "starting_structure": "a calculated one from the Alexandria database"}, "ground_state": {"method": "r²SCAN+rVV10", "program": "dft", "energy_above_hull_meV_per_atom": 70, "magnetic_order": "ferromagnetic", "kind_of_order_is_decided_in_this_method": false}, "notes_on_the_results": {"notes": ["Every transition is moved up by 1.83 eV, which makes the least direct gap 2.71 eV, as in HSE06. That is also its band gap, to within 0.02 eV.", "The transition across r²SCAN+rVV10's least direct gap, at Γ, is forbidden or nearly so: its Kane energy 2|p|²/m is under 0.01 eV. The first transition at that point whose mean Kane energy is 1 eV or more lies 2.30 eV higher.", "The polarisations' onsets lie close together: their spread, from where one reaches 1 per μm to where all do, is 0.01 eV.", "Up to 10 eV, the mean ε₂, smoothed by 0.1 eV, has peaks of 2.1 at 3.0 eV and 2.2 at 5.5 eV.", "The mean index rises by 0.1298 from 656 to 486 nm, for an Abbe number of 7.3, which doesn't count, since the crystal absorbs at or near those wavelengths.", "Sunlight (AM1.5G) offers 4.1 mA/cm² above the band gap of 2.69 eV, of which a film 500 nm thick on a mirror, with no reflection at its front, absorbs 3.3. With only the radiative loss of a perfect absorber with that gap, a film's efficiency would be 7.3%. That is as uncertain as the absorption near the edge.", "The shift exceeds the gap that it corrects, so the strength of the absorption near the edge is uncertain. Where that absorption is strong, the index is uncertain too, even at long wavelengths. In a magnet one shift for all transitions is crude, and those within an ion's own shell, which colour many such crystals, are missing. With Pu, spin–orbit coupling could lower the edge by anything from almost nothing to about 1.2 eV, and no value from this spectrum is corrected for that. If p, d or f levels of Pu form a band edge, spin–orbit coupling mixes them, which can brighten a weak or forbidden transition, though not one that parity forbids. r²SCAN+rVV10 misplaces the f levels of Pu, so the transitions from or to them are unreliable.", "The remaining notes are on the crystal's structure and ground state.", "The ground state's moments on plutonium are the spins alone, without the orbital moments that spin–orbit coupling brings. The real moments on plutonium, and their order, may be quite different, or they may vanish.", "The magnetic order is undecided, since the lowest states are too close to rank with confidence.", "The gap depends on the order: in r²SCAN+rVV10 and on the same k-points, another state, with opposed spins and no net moment, has a gap that is 0.05 eV wider."]}, "run_times": {"this_property": ["HSE06 single point with band energies (16 atoms, 18 k-points, bands at 7 k-points, spin-polarised): 8.5 min on 16 vCPUs (AMD EPYC).", "HSE06 single point with band energies (16 atoms, 18 k-points, bands at 7 k-points, spin-polarised): 6.6 min on 32 vCPUs (AMD EPYC).", "PBEsol+U single point, 2 runs (16 atoms, 9 k-points, spin-polarised): 9 to 23 s each on 4 vCPUs (AMD EPYC).", "PBEsol+U search for the lowest filling of the orbitals (16 atoms, 9 k-points, spin-polarised, light settings): 45 s on 4 vCPUs (AMD EPYC).", "r²SCAN+rVV10 single point with independent-particle optics, 2 runs (16 atoms, 96 k-points, spin-polarised): 1.9 min (1 k-point for the optics, 51 empty bands) and 10 min (115 empty bands, k·p interpolation between the k-points) on 16 vCPUs (AMD EPYC).", "Together these used 9.2 vCPU-hours."]}}